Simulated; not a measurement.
{"formula": "GeIrSe", "space_group": "P2_1/c", "property": "relaxed structure and formation energy", "method": {"name": "r²SCAN", "program": "our DFT code", "known_error": "On compounds other than oxides and halides in our tests, it missed measured formation enthalpies by 0.06 eV per atom and volumes by 1.6% on average. Its competing phases and elements may have used any of our builds. Put on one zero, their energies agreed within 0.13 meV per atom in nine of ten, but about one magnetic run in fifty ended in another state."}, "notes": ["A learned potential took the relaxation's first steps, and DFT finished it. No distortion of lower symmetry was looked for, except any that an order of spins or orbitals brings, so the crystal may be unstable against one.", "The values with spin–orbit coupling rest on a further run, with no atom moved. All the others leave it out. In our tests on six compounds, our DFT code and VASP differed by 0.01 eV per atom on average in the coupling's effect on the formation energy.", "The hull is built from a list of measured and predicted phases of these elements, in the same method. Most of those were relaxed by a learned potential and then loosely by DFT, which in a few left the potential's cell as it was.", "In our tests the cohesive energies of 22 transition metals missed by 0.4 eV per atom on average, and a compound carries its elements' errors in proportion.", "The formation energy is relative to diamond Ge, fcc Ir and trigonal Se."], "values": {"formation_energy_eV_per_atom": -0.505, "energy_above_hull_meV_per_atom": 0, "cohesive_energy_eV_per_atom": 5.01, "band_gap_eV": 1.0, "gap_is_direct": false, "least_direct_gap_eV": 1.25, "density_g_per_cm3": 10.5, "volume_Å3_per_atom": 18.13, "magnetic_order": "none", "formation_energy_with_spin_orbit_eV_per_atom": -0.491, "band_gap_with_spin_orbit_eV": 0.99, "least_direct_gap_with_spin_orbit_eV": 1.16, "dimensions_of_bonding": 3, "is_polar": false, "nearest_neighbours_Å": {"Ge–Ir": 2.4, "Ir–Se": 2.54}, "neighbours": {"Ge": "3 Ir (1 at 2.40, 1 at 2.41 and 1 at 2.45 Å) and 4 Se (1 at 2.54 and 3 at 3.26 to 3.45 Å) [GeSe₄, all to one side, with angles of 59 to 134°; 2 more Se at 3.49 to 3.58 Å]", "Ir": "3 Ge (1 at 2.40, 1 at 2.41 and 1 at 2.45 Å), 3 Se (1 at 2.54, 1 at 2.56 and 1 at 2.57 Å) and 1 Ir at 2.99 Å", "Se": "3 Ir (1 at 2.54, 1 at 2.56 and 1 at 2.57 Å) and 4 Ge (1 at 2.54 and 3 at 3.26 to 3.45 Å) [SeIr₃Ge tetrahedron, angles 98 to 120°]"}, "shortest_distances_of_other_pairs_Å": {"Ge–Ge": 3.4}, "lowest_mixture_of_other_formulas": [{"formula": "Ge3Ir2Se3", "space_group": "R-3", "share_of_atoms": 0.889, "formation_energy_eV_per_atom": -0.522, "structure_is_from": "the Materials Project"}, {"formula": "Ir", "share_of_atoms": 0.111}], "energy_above_that_mixture_meV_per_atom": -41}, "structure": {"cell": {"a": 6.155, "b": 6.15, "c": 6.263, "beta": 113.4}, "sites": [["Ge", "4e", 0.1551, 0.1416, 0.3257], ["Ir", "4e", 0.2286, 0.0035, 0.7089], ["Se", "4e", 0.3405, 0.6194, 0.6319]], "relaxed_in": "r²SCAN", "before_relaxation": {"source": "a guess, made by putting other elements into another crystal's structure, and relaxing or resizing it with learned potentials", "space_group": "P2_1/c", "cell": {"a": 6.163, "b": 6.165, "c": 6.259, "beta": 113.36}, "sites": [["Ge", "4e", 0.1543, 0.1435, 0.3222], ["Ir", "4e", 0.2281, 0.0021, 0.7056], ["Se", "4e", 0.3416, 0.6196, 0.6292]]}}, "notes_on_the_results": {"notes": ["Through its 4 Se, Ge shares edges with 2 Ge and 3 Ir, and corners with 8 Ge (Ge–Se–Ge 64 to 145°) and 6 Ir. Through its 3 Se, Ir shares edges with 3 Ge and 1 Ir, and corners with 6 Ge and 4 Ir (Ir–Se–Ir 119 to 120°).", "An estimate puts this formula's other structure higher. It rests on a stored DFT result in our DFT code's r²SCAN+rVV10, shifted by a fit to the scale of our DFT code's r²SCAN. Only the shift depends on a structure that a learned potential relaxed. The nearest is in space group P2_1, and is estimated to lie about 40 meV per atom higher.", "The relaxed crystal is itself among the listed phases, one built by analogy with a form of IrGeAs.", "No moments survive from a start with parallel spins.", "The band gap is indirect, from the zone-boundary point k = (0.5, 0, 0) to a point near k = (0.13, 0.4, −0.42). The least direct gap lies at a point near k = (0.1, 0.45, −0.5). Here k is in the reciprocal axes of the conventional cell.", "At its size, the gap in r²SCAN is typically 20 to 40% too narrow, by our tests, and can be under half the real one."]}, "run_times": {"relaxation_and_ground_state": ["The learned potential PET-MAD, first guess at the structure, which DFT may not use (12 atoms): 10 s on 4 vCPUs (AMD EPYC).", "Our DFT code, r²SCAN single point, 3 runs (12 atoms): from 11 s (36 k-points) to 36 s (180 k-points) on 4 vCPUs (Intel Xeon), summing to 62 s.", "Our DFT code, r²SCAN relaxation (12 atoms, 48 k-points, 6 steps): 26 s on 4 vCPUs (Intel Xeon).", "Our DFT code, r²SCAN single point with band energies (12 atoms, 48 k-points, bands at 111 k-points): 17 s on 16 vCPUs (Intel Xeon).", "Our DFT code, r²SCAN single point with band energies, 5 runs (12 atoms, 48 k-points): from 18 s (bands at 15 k-points) to 29 s (bands at 55 k-points) on 4 vCPUs (Intel Xeon), summing to 1.8 min.", "Our DFT code, r²SCAN+SOC single point with band energies (12 atoms, 36 k-points, bands at 13 k-points): 19 s on 16 vCPUs (Intel Xeon).", "Together these used 23 vCPU-minutes."]}}